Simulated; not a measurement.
{"formula": "AgAu6Ge", "space_group": "P4/mmm", "property": "Mössbauer parameters", "of": {"nucleus": "197Au"}, "method": {"name": "r²SCAN", "program": "dft", "known_error": "Those of linear gold(I) were 11 to 38% too small, and those of square-planar gold(III) up to 1.9 mm/s off, most of all where the measured one is near zero."}, "notes": ["Spin–orbit coupling is left out, which can move the gradients at and beside Au. In our tests it moved some heavy elements' by next to nothing, and Bi's in Bi₂Se₃ by over half."], "structure": {"cell": {"a": 4.111, "c": 8.338}, "sites": [["Ag", "1a", 0, 0, 0], ["Au", "1c", 0.5, 0.5, 0], ["Au", "1d", 0.5, 0.5, 0.5], ["Au", "4i", 0, 0.5, 0.2485], ["Ge", "1b", 0, 0, 0.5]], "relaxed_in": "r²SCAN", "starting_structure": "a calculated one from the Alexandria database"}, "values": {"sites": {"Au1": {"isomer_shift_mm_per_s": null, "quadrupole_splitting_mm_per_s": -0.3, "Vzz_1e21_V_per_m2": -2.8, "asymmetry": 0, "Vzz_axis": "along c"}, "Au2": {"isomer_shift_mm_per_s": null, "quadrupole_splitting_mm_per_s": -1.05, "Vzz_1e21_V_per_m2": -9.89, "asymmetry": 0, "Vzz_axis": "along c"}, "Au3": {"isomer_shift_mm_per_s": null, "quadrupole_splitting_mm_per_s": -0.73, "Vzz_1e21_V_per_m2": -6.89, "asymmetry": 0.1, "Vzz_axis": "at right angles to c"}}}, "ground_state": {"method": "r²SCAN", "program": "dft", "energy_above_hull_meV_per_atom": 92, "magnetic_order": "none"}, "notes_on_the_results": {"notes": ["The parameters are for atoms at rest. Velocities are for the γ ray of 77.3 keV. The splitting has the sign of eQVzz, for the ground level's tabulated quadrupole moment Q of +547 mb (Stone, IAEA, INDC(NDS)-0833, 2021). A site's number counts its element's sites in the structure's order.", "At Au1 the isomer shift comes out as −0.34 mm/s.", "At Au2 the isomer shift comes out as −0.13 mm/s.", "At Au3 the isomer shift comes out as −0.07 mm/s.", "By Löwdin's projections in the DFT code, Au1's d orbitals hold 9.79 electrons, and dxy + dx²−y² − (dxz + dyz)/2 − dz² is +0.01, with z along the axis of Vzz; Au2's d orbitals hold 9.71 electrons, and dxy + dx²−y² − (dxz + dyz)/2 − dz² is −0.04, with z along the axis of Vzz; Au3's d orbitals hold 9.75 electrons, and dxy + dx²−y² − (dxz + dyz)/2 − dz² is −0.01, with z along the axis of Vzz. These counts move charge from anions to cations, so they compare only between sites with like neighbours, and to about 0.03 electron. A positive imbalance makes Vzz more positive, but uneven p orbitals, which aren't counted, often outweigh it.", "The isomer shift is against a source in Pt, from the density at the nucleus by a straight line that is fitted to the measured shifts of 12 sites. It misses those by nearly a fifth of their range, so the shift isn't given as a value."]}, "run_times": {"this_property": ["r²SCAN single point with electric field gradients (8 atoms, 2,744 k-points): 88 s on 4 vCPUs (Intel Xeon).", "r²SCAN single point with electric field gradients on a coarser k-mesh as a check (8 atoms, 1,280 k-points): 49 s on 4 vCPUs (Intel Xeon).", "r²SCAN single point (8 atoms, 576 k-points): 21 s on 4 vCPUs (AMD EPYC).", "Together these used 11 vCPU-minutes."]}}